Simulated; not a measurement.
{"formula": "Pt2NiGe", "space_group": "I4/mcm", "property": "Raman spectrum", "method": {"name": "harmonic modes at Γ, from force constants by displacements in r²SCAN", "program": "The DFT code, with our own scripts for the modes and their symmetries", "known_error": "In our tests on 8 metals, half of 23 measured Raman lines were met within 2.1%, but three were 13 to 15% off; none of those crystals had an imaginary mode at Γ."}, "notes": ["Only a few kinds of bond are examined in naming a mode's motion, so it may also stretch others.", "The lines' areas aren't calculated.", "Scattering by magnons is left out.", "A negative frequency is an imaginary one.", "The k-points can move a metal's low modes far: in our tests a denser mesh raised one by half in one metal, and made a large imaginary one real in another.", "The values leave out spin–orbit coupling."], "caution": "Some of these results are doubtful; see the notes after them.", "values": {"lines_allowed_by_symmetry": 7, "strongest_line_cm-1": null, "strongest_line_percent_of_area": null, "strongest_line_efficiency_1e-9_per_cm_per_sr": null, "total_efficiency_1e-9_per_cm_per_sr": null, "lines": [{"frequency_cm-1": -57, "symmetry": "Eg", "kinetic_energy_and_motion": "Pt 67%, Ni 20%"}, {"frequency_cm-1": 57, "symmetry": "A1g", "kinetic_energy_and_motion": "Pt 100%"}, {"frequency_cm-1": 90, "symmetry": "B1g", "kinetic_energy_and_motion": "Pt 100%"}, {"frequency_cm-1": 113, "symmetry": "Eg", "kinetic_energy_and_motion": "Ge 72%, Ni 27%; stretches Pt–Ge"}, {"frequency_cm-1": 123, "symmetry": "B2g", "kinetic_energy_and_motion": "Ge 53%, Pt 47%"}, {"frequency_cm-1": 189, "symmetry": "Eg", "kinetic_energy_and_motion": "Ni 53%, Pt 32%"}, {"frequency_cm-1": 225, "symmetry": "B2g", "kinetic_energy_and_motion": "Pt 53%, Ge 47%; stretches Pt–Ge"}], "optical_modes_by_where_symmetry_allows_them": {"Raman": "A1g + B1g + 2B2g + 3Eg", "infrared": "2A2u + 3Eu", "neither Raman nor infrared": "2A2g + B1u"}}, "structure": {"cell": {"a": 5.477, "c": 7.443}, "sites": [["Pt", "8h", 0.2238, 0.7238, 0], ["Ni", "4a", 0, 0, 0.25], ["Ge", "4b", 0, 0.5, 0.25]], "relaxed_in": "r²SCAN", "starting_structure": "a calculated one from the Open Quantum Materials Database"}, "ground_state": {"method": "r²SCAN", "program": "dft", "energy_above_hull_meV_per_atom": 54, "magnetic_order": "antiferromagnetic"}, "notes_on_the_results": {"notes": ["In r²SCAN the crystal has no gap, so any laser would be in resonance.", "An imaginary frequency means that in r²SCAN the crystal would distort along that vibration. Moving the atoms along the vibration at 57i cm⁻¹ would lower the space group to C2/c or C2/m, or further, depending on how its components are combined.", "Its harmonic spectrum, by frozen waves, has a mode of 57i cm⁻¹ at Γ, so the crystal may distort at 0 K, and all of this is for the undistorted structure. r²SCAN can invent an imaginary mode in a magnetic metal: in our test it gave a stable ferromagnet (hcp Co) a large one, in two programs.", "The remaining notes are on the crystal's structure and ground state.", "Another structure of this formula, one from the Materials Project in space group Fmmm, lies 38 meV per atom below the crystal.", "Only some starts reach its moments, and DFT often gives such a metal moments that the real one lacks, so this one's may not be real."]}, "run_times": {"this_property": ["r²SCAN finite-difference Γ-point phonons with their ground state (8 atoms, 9×9×9 k-mesh, spin-polarised): 12 min on 16 vCPUs (Intel Xeon)."]}}